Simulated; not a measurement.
{"material": "amorphous SiO₂/largely crystalline HfO₂ with an oxide layer of Sc, at 10.9×10¹⁴ cations/cm²", "family": "thinner and thicker dipole layers between amorphous silica and largely crystalline hafnia", "design": {"dopant": "Sc", "codopant": null, "share": 50, "cations": 12}, "added_cations_1e14_per_cm2": {"Sc": 10.88}, "method": "Learned potentials made this structure. NEP89 quenched the two films, and PET-MAD relaxed them, and then, with every mass set to 25 u, melted the middle of the stack at 5000 K, held it at 3200 K for 4.5 ps, cooled it to 1400 K in 9 ps and then to 100 K, and relaxed it. r²SCAN at 500 eV (PAW, Γ point, dipole correction) then relaxed it for up to 12 steps, towards 0.12 eV/Å. Atoms tagged 0 stayed where the potentials put them, and those tagged 2 moved as one body. The undoped stacks' and crystalline oxides' values were calculated beforehand in the DFT code, with the same PAW files. A threshold shift is the vacuum step of a blank, which is the same stack with a layer of HfO₂, less this stack's. The blank's layer has as many cations as this one. What HSE06 adds to the blank is taken from a blank with eight. No cell was tested for whether bonds still join the silica to the hafnia.", "check_against_measurements": "At this dose the method failed its check. With La, Al and Y, mean shifts from the blank were 0.37 V off, where predicting no shift gives 0.29, though the three came out in the measured order. From the stack with no layer, which wasn't the check's zero, they were 0.20 V off. The measured values were interpolated or scaled from other doses, and the other elements and quantities are unchecked at this one. Measured with Sc alone, in other stacks: −0.05 V for a whole film of its oxide, with fixed charge taken out (Adachi et al., ECS Transactions 11(4), 157, 2007).", "limits": "There is no silicon channel, gate metal or fixed charge, and the layer was put at the interface by hand. The potentials have no explicit long-range electrostatics. PET-MAD's energies favour large dipoles more than r²SCAN's do, so it probably exaggerates differences between layers. The slab's free faces can set its gap. The melt's height is fixed by an assumed volume for each oxide, which the added thickness mostly repeats.", "note": "This is one small glass. Its step scatters from glass to glass by 0.6 to 1.2 V, depending on the layer, so only the mean of many is a prediction. A state's shares are as the DFT code divides it among the atoms, and another division would give other shares.", "zero_of_the_shifts": "The blank only adds HfO₂ to HfO₂, which should shift nothing, yet its vacuum step lies 0.41 ± 0.05 V from that of the stack with no layer, for an unknown cause. So the zero of these shifts is unsure by about that much, and those from the blank were mostly more negative than the measured ones. This layer's mean shift is negative from the blank and positive from the stack with no layer, so the calculation doesn't show which way it moves a threshold.", "threshold_shift_of_all_cells_V": {"mean": -0.152, "standard_error": 0.078, "cells": 127, "mean_from_the_stack_with_no_layer": 0.263}, "r2SCAN": {"vacuum_step_hafnia_less_silica_eV": -0.975, "slab_gap_eV": 4.267, "highest_filled_state_shares": {"O": 0.92, "Si": 0.0, "Hf": 0.01, "Sc": 0.06}, "lowest_empty_state_shares": {"O": 0.27, "Si": 0.01, "Hf": 0.08, "Sc": 0.64}, "threshold_shift_V": -0.462, "largest_force_left_eV_per_angstrom": 0.219, "dopants": {"Sc": {"effective_coordination_number": 4.81, "oxygen_bond_angstrom": 2.069, "share_of_its_oxygens_on_Si": 0.33, "share_of_its_oxygens_on_Hf": 0.45}}, "Si_O_Si_bridges": 42, "oxygens_on_one_Si": 11, "O_O_bonds": 0}, "structure_from_the_learned_potentials": {"cell_angstrom": [10.5, 10.5, 30.0], "elements": "O O O O Si O Si O O O O O Si O O Si Si Si O Si Si O O O Si O Si O O Si O O O Si O O O O O Si Si O O Si O O O O O Si Si O O O O O O Si Si O Si O O O Si Si O O Si O O Si O Hf Hf O O O O O O O O O O O O Hf O O Hf Hf O O O Hf Hf O O Hf O Hf Hf O Hf Hf Hf Hf O O Hf O Hf O O O O O O O O O O Hf O O O O Hf Hf Hf Hf O O O O Hf O Hf O O Hf O O Sc Sc O O Sc O O O Sc O O Sc O O O O O Sc O O Sc Sc Sc O O Sc O O Sc Sc", "tags": "010011110010000101000110111100010010000011101100100010111111000110101101212112222211122112221222111211121121112222121111211121222112122222212111111111111111111111111111111111", "positions_angstrom": [[7.958, 3.794, 7.803], [6.283, 8.513, 10.137], [5.118, 6.359, 5.503], [9.864, 5.05, 6.252], [2.903, 9.717, 9.69], [0.82, 2.771, 9.961], [3.339, 4.601, 11.338], [6.728, 9.98, 12.275], [9.252, 0.925, 7.954], [0.346, 1.408, 5.821], [4.782, 4.023, 11.746], [6.62, 9.999, 7.817], [1.799, 3.466, 8.765], [5.679, 4.941, 7.591], [5.818, 0.955, 5.644], [2.466, 4.572, 14.35], [1.825, 1.175, 6.499], [6.425, 8.486, 11.752], [1.164, 7.209, 6.71], [4.845, 2.131, 6.194], [5.746, 4.946, 5.959], [6.497, 3.705, 9.87], [6.674, 2.176, 11.985], [1.703, 10.051, 6.504], [1.076, 1.3, 10.648], [4.997, 7.971, 12.38], [7.452, 6.074, 13.235], [7.221, 4.774, 12.269], [5.318, 7.782, 7.832], [0.31, 5.913, 7.284], [3.46, 8.271, 6.158], [2.501, 4.298, 12.722], [8.858, 8.914, 8.983], [5.643, 9.071, 8.766], [2.918, 8.863, 11.052], [2.117, 8.838, 8.583], [7.311, 4.863, 5.494], [4.976, 3.59, 5.442], [1.847, 2.175, 7.787], [2.095, 8.552, 6.984], [9.748, 7.659, 9.488], [8.709, 5.914, 14.242], [7.972, 0.63, 10.333], [9.296, 1.217, 6.325], [5.309, 4.17, 17.163], [2.966, 4.012, 9.833], [4.357, 10.012, 9.084], [9.771, 6.56, 8.309], [7.507, 7.39, 12.237], [6.4, 3.652, 8.275], [5.002, 7.804, 6.232], [8.697, 2.614, 5.748], [10.411, 7.468, 10.836], [8.28, 0.032, 5.775], [10.454, 0.214, 10.162], [8.768, 0.955, 12.992], [3.349, 6.234, 11.206], [9.098, 0.054, 9.316], [7.556, 0.83, 11.902], [2.801, 7.755, 13.449], [6.719, 10.214, 6.179], [3.318, 1.574, 5.921], [5.481, 2.404, 7.704], [1.329, 1.164, 12.225], [9.151, 1.342, 14.534], [8.514, 4.124, 6.306], [2.415, 0.704, 9.946], [6.064, 8.851, 5.555], [6.323, 3.672, 11.48], [6.27, 6.366, 14.343], [1.253, 4.799, 8.016], [3.418, 7.649, 11.968], [6.178, 2.403, 22.734], [8.611, 9.415, 20.382], [7.643, 2.4, 24.126], [8.638, 2.812, 14.965], [10.012, 4.171, 20.828], [0.925, 5.903, 22.737], [0.925, 9.408, 22.734], [0.928, 2.406, 22.744], [8.901, 9.416, 22.536], [3.689, 7.657, 24.493], [7.266, 2.587, 18.701], [10.033, 2.345, 19.018], [4.664, 5.96, 19.02], [6.495, 4.148, 24.556], [3.652, 9.417, 22.537], [0.739, 0.633, 19.245], [2.032, 9.387, 18.846], [3.687, 4.155, 24.503], [5.065, 7.651, 23.027], [7.647, 5.9, 24.125], [0.749, 7.817, 17.014], [1.25, 7.656, 24.546], [8.903, 2.404, 22.544], [5.059, 0.653, 23.026], [5.985, 4.193, 19.214], [7.509, 0.695, 20.501], [2.026, 2.313, 18.565], [10.309, 0.656, 23.029], [4.679, 9.455, 18.845], [6.02, 7.699, 19.144], [3.42, 9.392, 20.431], [6.5, 7.651, 24.552], [3.279, 5.854, 20.456], [5.986, 0.703, 19.115], [7.648, 9.405, 24.123], [3.345, 2.386, 20.418], [10.006, 0.568, 20.893], [4.772, 0.617, 20.874], [2.397, 5.903, 24.123], [6.174, 9.402, 22.737], [2.396, 2.404, 24.131], [8.935, 4.155, 24.5], [4.734, 4.165, 20.881], [1.243, 0.653, 24.555], [2.187, 4.098, 20.5], [0.417, 3.872, 16.947], [2.236, 7.596, 20.582], [4.719, 2.385, 19.001], [8.934, 0.652, 24.501], [10.026, 7.674, 20.833], [5.576, 9.333, 14.984], [8.62, 5.92, 20.413], [6.492, 0.653, 24.552], [7.479, 4.174, 20.686], [3.685, 0.656, 24.499], [1.247, 4.157, 24.558], [10.312, 7.656, 23.024], [8.606, 2.47, 20.414], [0.785, 7.558, 19.09], [10.311, 4.153, 23.032], [7.489, 7.725, 20.605], [8.902, 5.906, 22.54], [8.939, 7.657, 24.493], [3.655, 5.901, 22.54], [2.396, 9.408, 24.121], [3.652, 2.408, 22.545], [5.059, 4.15, 23.031], [2.106, 5.844, 18.612], [6.176, 5.899, 22.741], [0.699, 4.152, 19.001], [4.793, 7.722, 20.855], [2.242, 0.671, 20.631], [1.704, 0.376, 13.985], [9.704, 4.493, 15.38], [0.701, 0.368, 17.186], [3.248, 7.856, 16.2], [4.711, 7.696, 14.66], [3.499, 5.662, 15.014], [2.686, 3.223, 15.241], [5.664, 7.2, 16.964], [4.092, 5.889, 17.064], [0.995, 9.259, 14.972], [2.929, 0.714, 15.713], [1.363, 2.18, 16.517], [8.576, 0.254, 15.609], [8.284, 8.199, 16.347], [5.856, 2.652, 15.027], [1.018, 5.319, 14.639], [8.171, 4.718, 16.616], [6.844, 9.74, 16.323], [5.966, 0.968, 17.059], [10.025, 5.9, 18.931], [1.643, 7.269, 15.116], [2.414, 9.565, 16.833], [7.152, 2.956, 16.457], [9.933, 9.354, 18.829], [7.173, 5.946, 18.892], [4.456, 2.23, 16.11], [7.17, 9.426, 18.65], [0.272, 1.525, 14.753], [7.388, 6.454, 16.136], [9.928, 9.304, 16.562]]}, "structure_after_r2SCAN": {"cell_angstrom": [10.5, 10.5, 30.0], "elements": "O O O O Si O Si O O O O O Si O O Si Si Si O Si Si O O O Si O Si O O Si O O O Si O O O O O Si Si O O Si O O O O O Si Si O O O O O O Si Si O Si O O O Si Si O O Si O O Si O Hf Hf O O O O O O O O O O O O Hf O O Hf Hf O O O Hf Hf O O Hf O Hf Hf O Hf Hf Hf Hf O O Hf O Hf O O O O O O O O O O Hf O O O O Hf Hf Hf Hf O O O O Hf O Hf O O Hf O O Sc Sc O O Sc O O O Sc O O Sc O O O O O Sc O O Sc Sc Sc O O Sc O O Sc Sc", "tags": "010011110010000101000110111100010010000011101100100010111111000110101101212112222211122112221222111211121121112222121111211121222112122222212111111111111111111111111111111111", "positions_angstrom": [[7.958, 3.794, 7.803], [6.246, 8.431, 10.101], [5.118, 6.359, 5.503], [9.864, 5.05, 6.252], [2.876, 9.766, 9.655], [0.789, 2.826, 9.936], [3.248, 4.612, 11.184], [6.257, 10.03, 12.112], [9.252, 0.925, 7.954], [0.346, 1.408, 5.821], [4.703, 4.192, 11.699], [6.62, 9.999, 7.817], [1.799, 3.466, 8.765], [5.679, 4.941, 7.591], [5.818, 0.955, 5.644], [2.104, 4.387, 14.008], [1.825, 1.175, 6.499], [6.16, 8.462, 11.718], [1.164, 7.209, 6.71], [4.845, 2.131, 6.194], [5.746, 4.946, 5.959], [6.456, 3.752, 9.854], [6.502, 2.196, 11.869], [1.703, 10.051, 6.504], [0.996, 1.335, 10.592], [4.756, 7.795, 12.222], [7.269, 6.126, 13.19], [7.159, 4.817, 12.202], [5.318, 7.782, 7.832], [0.31, 5.913, 7.284], [3.46, 8.271, 6.158], [2.269, 4.158, 12.395], [8.858, 8.914, 8.983], [5.643, 9.071, 8.766], [2.787, 8.953, 11.032], [2.117, 8.838, 8.583], [7.311, 4.863, 5.494], [4.976, 3.59, 5.442], [1.847, 2.175, 7.787], [2.095, 8.552, 6.984], [9.731, 7.656, 9.494], [8.556, 6.005, 14.145], [7.712, 0.557, 10.157], [9.296, 1.217, 6.325], [4.547, 3.927, 16.755], [3.048, 3.945, 9.698], [4.357, 10.012, 9.084], [9.771, 6.56, 8.309], [7.316, 7.506, 12.296], [6.4, 3.652, 8.275], [5.002, 7.804, 6.232], [8.697, 2.614, 5.748], [10.415, 7.501, 10.838], [8.28, 0.032, 5.775], [10.288, 0.31, 10.208], [8.512, 0.689, 12.68], [3.081, 6.227, 10.991], [8.994, 0.059, 9.297], [7.228, 0.773, 11.698], [2.445, 7.664, 13.251], [6.719, 10.214, 6.179], [3.318, 1.574, 5.921], [5.481, 2.404, 7.704], [1.302, 1.176, 12.142], [8.802, 1.162, 14.198], [8.514, 4.124, 6.306], [2.303, 0.725, 9.833], [6.064, 8.851, 5.555], [6.22, 3.734, 11.45], [6.005, 6.24, 14.208], [1.253, 4.799, 8.016], [3.16, 7.608, 11.82], [5.354, 2.135, 22.245], [7.833, 9.159, 19.889], [6.819, 2.133, 23.637], [8.298, 2.664, 14.468], [9.227, 3.884, 20.354], [0.101, 5.635, 22.248], [0.102, 9.14, 22.244], [0.104, 2.138, 22.254], [8.077, 9.148, 22.047], [2.866, 7.389, 24.003], [6.535, 2.319, 18.276], [9.269, 2.069, 18.503], [3.963, 5.697, 18.622], [5.672, 3.881, 24.067], [2.829, 9.15, 22.048], [-0.016, 0.356, 18.776], [1.226, 9.048, 18.463], [2.864, 3.887, 24.014], [4.242, 7.384, 22.538], [6.824, 5.632, 23.636], [-0.049, 7.43, 16.531], [0.427, 7.388, 24.056], [8.08, 2.136, 22.055], [4.236, 0.386, 22.537], [5.212, 3.906, 18.72], [6.734, 0.449, 20.055], [1.3, 2.041, 18.209], [9.486, 0.388, 22.539], [3.753, 9.302, 18.216], [5.258, 7.428, 18.682], [2.612, 9.12, 19.975], [5.677, 7.383, 24.063], [2.498, 5.559, 19.984], [5.256, 0.5, 18.658], [6.824, 9.137, 23.633], [2.574, 2.107, 19.939], [9.209, 0.312, 20.409], [3.986, 0.331, 20.371], [1.574, 5.635, 23.633], [5.351, 9.135, 22.248], [1.572, 2.137, 23.642], [8.111, 3.887, 24.01], [3.947, 3.861, 20.392], [0.42, 0.385, 24.066], [1.402, 3.83, 20.069], [-0.092, 3.585, 16.524], [1.453, 7.278, 20.136], [3.961, 2.124, 18.506], [8.111, 0.385, 24.012], [9.237, 7.418, 20.321], [4.902, 9.147, 14.742], [7.869, 5.659, 19.919], [5.668, 0.386, 24.062], [6.704, 3.959, 20.18], [2.862, 0.388, 24.01], [0.423, 3.889, 24.068], [9.489, 7.388, 22.535], [7.854, 2.218, 19.93], [0.026, 7.269, 18.594], [9.488, 3.885, 22.542], [6.717, 7.435, 20.119], [8.078, 5.638, 22.051], [8.116, 7.389, 24.004], [2.831, 5.633, 22.051], [1.573, 9.14, 23.632], [2.829, 2.14, 22.056], [4.236, 3.882, 22.542], [1.404, 5.557, 18.139], [5.353, 5.631, 22.251], [-0.036, 3.852, 18.551], [4.02, 7.544, 20.345], [1.452, 0.386, 20.192], [1.312, -0.01, 13.693], [9.282, 4.341, 15.03], [0.239, 0.06, 16.759], [2.531, 7.584, 15.916], [4.267, 7.381, 14.512], [3.202, 5.409, 14.637], [2.244, 3.032, 14.903], [4.947, 6.938, 16.581], [3.298, 5.612, 16.686], [0.197, 8.993, 14.405], [2.46, 0.464, 15.382], [0.919, 1.893, 16.112], [8.038, 0.226, 15.313], [7.629, 8.055, 16.054], [5.488, 2.492, 14.623], [0.66, 5.114, 14.271], [7.644, 4.386, 16.208], [6.3, 9.582, 15.918], [5.379, 0.776, 16.624], [9.288, 5.592, 18.456], [0.928, 7.156, 14.69], [2.243, 9.377, 16.701], [6.822, 2.561, 15.987], [9.164, 9.143, 18.333], [6.483, 5.733, 18.306], [4.01, 2.102, 15.666], [6.329, 9.185, 18.246], [-0.101, 1.246, 14.43], [6.859, 6.198, 16.124], [9.389, 9.072, 16.081]]}, "run_times": ["melt and quench of 2 cells with the learned potential PET-MAD, 64 runs (174 atoms): 2,165 to 7,647 s each on 4 vCPUs (AMD EPYC, Intel Xeon).", "r²SCAN relaxation, 128 runs (174 atoms): 92 to 1,336 s each on 16 vCPUs (AMD EPYC, Intel Xeon).", "HSE06 single point, 4 runs (174 atoms): 486 to 856 s each on 16 vCPUs (AMD EPYC, Intel Xeon)."]}